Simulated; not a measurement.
{"formula": "Sr2Au4In3Ga", "space_group": "P-4m2", "property": "relaxed structure and formation energy", "method": {"name": "r²SCAN", "program": "our DFT code", "known_error": "On alloys and other crystals with few anions or none in our tests, it missed measured formation enthalpies by 0.05 eV per atom and volumes by 1.5% on average. Its competing phases and elements may have used any of our builds. Put on one zero, their energies agreed within 0.13 meV per atom in nine of ten, but about one magnetic run in fifty ended in another state."}, "notes": ["A learned potential took the relaxation's first steps, and DFT finished it. No distortion of lower symmetry was looked for, except any that an order of spins or orbitals brings, so the crystal may be unstable against one.", "The values with spin–orbit coupling rest on a further run, with no atom moved. All the others leave it out. In our tests on six compounds, our DFT code and VASP differed by 0.01 eV per atom on average in the coupling's effect on the formation energy.", "The hull is built from a list of measured and predicted phases of these elements, in the same method. Most of those were relaxed by a learned potential and then loosely by DFT, which in a few left the potential's cell as it was.", "In our tests the cohesive energies of 22 transition metals missed by 0.4 eV per atom on average, and a compound carries its elements' errors in proportion.", "The states at the Fermi level are averaged over about 0.1 eV.", "A label such as Au1 counts that element's sites, in the structure's order.", "The formation energy is relative to fcc Sr (ferromagnetic in r²SCAN, unlike the real metal; the moments lower that metal by about 8 meV per Sr atom), fcc Au, tetragonal In and α-Ga.", "Our list of phases has no other structure of this formula, so none was compared."], "structure": {"cell": {"a": 4.69, "c": 11.027}, "sites": [["Sr", "2g", 0, 0.5, 0.2507], ["Au", "1a", 0, 0, 0], ["Au", "1b", 0.5, 0.5, 0], ["Au", "2g", 0, 0.5, 0.6245], ["In", "1c", 0.5, 0.5, 0.5], ["In", "2g", 0, 0.5, 0.8706], ["Ga", "1d", 0, 0, 0.5]], "relaxed_in": "r²SCAN", "before_relaxation": {"source": "a calculated one from the Alexandria database", "space_group": "P-4m2", "cell": {"a": 4.684, "c": 11.398}, "sites": [["Sr", "2g", 0, 0.5, 0.2527], ["Au", "1a", 0, 0, 0], ["Au", "1b", 0.5, 0.5, 0], ["Au", "2g", 0, 0.5, 0.6291], ["In", "1c", 0.5, 0.5, 0.5], ["In", "2g", 0, 0.5, 0.8689], ["Ga", "1d", 0, 0, 0.5]]}}, "values": {"formation_energy_eV_per_atom": -0.596, "energy_above_hull_meV_per_atom": 45, "cohesive_energy_eV_per_atom": 3.33, "band_gap_eV": 0.0, "states_at_fermi_level_per_eV_per_atom": 0.43, "unenhanced_sommerfeld_coefficient_mJ_per_K2_per_mol_of_atoms": 1.01, "density_g_per_cm3": 9.43, "volume_Å3_per_atom": 24.25, "magnetic_order": "none", "formation_energy_with_spin_orbit_eV_per_atom": -0.608, "band_gap_with_spin_orbit_eV": 0.0, "states_at_fermi_level_with_spin_orbit_per_eV_per_atom": 0.43, "dimensions_of_bonding": 3, "is_polar": false, "nearest_neighbours_Å": {"Au–In": 2.71, "Au–Ga": 2.72, "Sr–In": 3.58}, "neighbours": {"Sr": "6 In (4 at 3.58 and 2 at 3.61 Å), 8 Au (4 at 3.59 and 4 at 3.63 Å) and 2 Ga at 3.61 Å", "Au1 and Au2": "4 In at 2.75 Å, 4 Au at 3.32 Å and 4 Sr at 3.63 Å [distorted cuboctahedron]", "Au3": "3 In (1 at 2.71 and 2 at 2.72 Å), 2 Ga at 2.72 Å and 4 Sr at 3.59 Å", "In1": "4 Au at 2.72 Å, 4 Ga at 3.32 Å and 4 Sr at 3.61 Å", "In2": "5 Au (1 at 2.71 and 4 at 2.75 Å) and 4 Sr at 3.58 Å", "Ga": "4 Au at 2.72 Å, 4 In at 3.32 Å and 4 Sr at 3.61 Å [distorted cuboctahedron]"}, "lowest_mixture_of_other_formulas": [{"formula": "SrAu2In2", "space_group": "Pnma", "share_of_atoms": 0.75, "formation_energy_eV_per_atom": -0.641, "structure_is_from": "the Materials Project"}, {"formula": "SrAu2Ga2", "space_group": "P4/nmm", "share_of_atoms": 0.25, "formation_energy_eV_per_atom": -0.64, "structure_is_from": "the Materials Project"}], "energy_above_that_mixture_meV_per_atom": 45}, "notes_on_the_results": {"notes": ["No lower state came from starting with parallel spins."]}, "run_times": {"relaxation_and_ground_state": ["The learned potential PET-MAD, first guess at the structure, which DFT may not use (10 atoms): 15 s on 4 vCPUs (AMD EPYC).", "Our DFT code, r²SCAN single point, 5 runs (10 atoms): from 13 s (128 k-points, light settings) to 34 s (384 k-points) on 4 vCPUs (AMD EPYC), summing to 1.9 min.", "Our DFT code, r²SCAN relaxation (10 atoms, 192 k-points, 5 steps): 16 s on 16 vCPUs (AMD EPYC).", "Our DFT code, r²SCAN single point with band energies (10 atoms, 196 k-points, bands at 101 k-points): 19 s on 16 vCPUs (AMD EPYC).", "Our DFT code, r²SCAN single point with density of states (10 atoms, 72 k-points, 576-point k-mesh for the density of states): 30 s on 4 vCPUs (AMD EPYC).", "Our DFT code, r²SCAN+SOC single point with density of states (10 atoms, 72 k-points, 576-point k-mesh for the density of states): 32 s on 16 vCPUs (AMD EPYC).", "Together these used 28 vCPU-minutes."]}}